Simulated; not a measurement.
{"formula": "Mg2Sn", "space_group": "Fm-3m", "property": "pair of antisites", "of": {"defect": "Mg and Sn on each other's sites", "charge": 0}, "method": {"name": "r²SCAN supercell, relaxed in a fixed cell", "program": "dft", "known_error": "It wasn't checked against measurement; in our tests larger cells changed it by up to 0.52 eV, and may change it by more where the two atoms aren't neighbours or leave their sites."}, "notes": ["Two nearby atoms of unlike elements, from among Mg and Sn, were exchanged in a supercell of 60 atoms that repeats every 12.6 Å, and all atoms were relaxed in the fixed cell.", "Only the neutral defect was calculated, though in a crystal with a gap a charged one may cost less.", "The values leave out spin–orbit coupling.", "The remaining notes are on the crystal's structure and ground state.", "With spin–orbit coupling a gap in r²SCAN is usually too narrow, so it needn't be nearer the real one than the gap without."], "caution": "The crystal's structure or ground state is in some doubt; see the notes after the results.", "structure": {"cell": {"a": 6.76}, "sites": [["Mg", "8c", 0.25, 0.25, 0.25], ["Sn", "4a", 0, 0, 0]], "relaxed_in": "r²SCAN", "starting_structure": "a measured one from the Crystallography Open Database"}, "values": {"energy_to_exchange_two_nearby_atoms_eV": 3.3}, "ground_state": {"method": "r²SCAN", "program": "dft", "energy_above_hull_meV_per_atom": 0, "magnetic_order": "none"}, "notes_on_the_results": {"notes": ["The pair is Mg–Sn (2.93 Å), whose exchange takes 3.30 eV.", "The mean distance to the atoms that were nearest to each site goes from 2.93 to 2.98 Å with Sn on Mg's site (3 Sn and 1 Mg, which end at 2.80 to 3.06 Å) and from 2.93 to 2.91 Å with Mg on Sn's site (1 Sn and 7 Mg).", "The crystal's gap in r²SCAN is 0.20 eV, and the swap leaves 0.5 electrons in it, about 0.1 eV above the valence band, and 2.0 empty states in it, about 0.1 eV above the valence band (from −0.4 to 0.2 eV in this cell).", "The final run's finer k-points raised the swap's energy by 0.11 eV, which is included. A learned potential (PET-OMat) gave DFT its first guess, and found no other low minimum by pushing the atoms around this pair, leaving aside any in which it goes back.", "The remaining notes are on the crystal's structure and ground state.", "In r²SCAN, a gap as narrow as this crystal's is often half the real one, or less."]}, "run_times": {"this_property": ["The learned potential PET-OMat, relaxations of a supercell with an antisite pair (60 atoms, 1 defect position): 42 s on 16 vCPUs (AMD EPYC).", "r²SCAN relaxation in a fixed cell, 2 runs (60 atoms, 2×2×2 k-mesh): 37 s (4 steps) and 54 s (5 steps) on 16 vCPUs (AMD EPYC).", "r²SCAN single point, 3 runs (60 atoms): from 64 s (3×3×3 k-mesh) to 2.0 min (2×2×2 k-mesh, spin-polarised) on 16 vCPUs (AMD EPYC), summing to 4.6 min.", "r²SCAN single point, 2 runs (3 atoms): 5 s (160 k-points) and 7 s (540 k-points) on 4 vCPUs (AMD EPYC).", "Together these used 1.8 vCPU-hours.", "Its runs, timed or not, include those on the perfect crystal."]}}